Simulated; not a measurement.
{"formula": "Ta2O5", "space_group": "C2", "property": "shifts of the vibrations at Γ with pressure", "method": {"name": "harmonic modes at Γ, from force constants by perturbation theory in r²SCAN, in cells with 2% less and more volume, with the shape and atoms relaxed", "program": "The DFT code, with our own scripts for the modes and their slopes", "known_error": "In our tests on 14 insulators without moments, half of 62 measured slopes, all under 10 cm⁻¹ per GPa, were met within 0.4, and nine in ten within 1.1."}, "notes": ["A Grüneisen parameter is −d ln ν/d ln V, and a slope is that times the frequency over the bulk modulus, both at zero pressure and 0 K.", "A line whose frequency is imaginary or zero is given no shift.", "In our tests, two codes' Grüneisen parameters differed by up to 0.15 for lines above 170 cm⁻¹, and mostly by up to 0.4 for those from 90 to 150, and none under 90 was compared. For a line near 90 cm⁻¹ that pressure softens fast, they were −5.9 and −4.4.", "Polar modes are taken at their transverse frequencies.", "The cell's angles change too, so the axes' changes needn't add up to the volume's.", "A negative frequency is an imaginary one.", "Wavevectors q are in the reciprocal axes of the conventional cell.", "The values leave out spin–orbit coupling.", "The remaining notes are on the crystal's structure and ground state.", "The gap in r²SCAN is typically 20 to 30% too narrow, by our tests."], "caution": "Some of these results are doubtful; see the notes after them.", "structure": {"cell": {"a": 6.028, "b": 5.129, "c": 5.768, "beta": 118.21}, "sites": [["Ta", "4c", 0.1906, 0, 0.7938], ["O", "2a", 0, 0.7608, 0], ["O", "4c", 0.0751, 0.3295, 0.8522], ["O", "4c", 0.1751, 0.9763, 0.4597]], "relaxed_in": "r²SCAN", "starting_structure": "a calculated one from the Materials Project"}, "values": {"highest_mode_slope_cm-1_per_GPa": -3.6, "highest_mode_gruneisen_parameter": -0.24, "least_gruneisen_parameter_of_modes_from_50_cm-1": -0.82, "modes": [{"frequency_cm-1": -21, "symmetry": "B", "allowed_in": "Raman and infrared", "gruneisen_parameter": null, "slope_cm-1_per_GPa": null, "kinetic_energy_and_motion": "O 58%, Ta 42%"}, {"frequency_cm-1": 118, "symmetry": "A", "allowed_in": "Raman and infrared", "gruneisen_parameter": 2.8, "slope_cm-1_per_GPa": 6.5, "kinetic_energy_and_motion": "Ta 98%"}, {"frequency_cm-1": 209, "symmetry": "B", "allowed_in": "Raman and infrared", "gruneisen_parameter": 5.5, "slope_cm-1_per_GPa": 22.4, "kinetic_energy_and_motion": "O 90%"}, {"frequency_cm-1": 230, "symmetry": "B", "allowed_in": "Raman and infrared", "gruneisen_parameter": 1.52, "slope_cm-1_per_GPa": 6.8, "kinetic_energy_and_motion": "Ta 51%, O 49%"}, {"frequency_cm-1": 262, "symmetry": "A", "allowed_in": "Raman and infrared", "gruneisen_parameter": -0.56, "slope_cm-1_per_GPa": -2.9, "kinetic_energy_and_motion": "O 54%, Ta 46%"}, {"frequency_cm-1": 290, "symmetry": "A", "allowed_in": "Raman and infrared", "gruneisen_parameter": -0.82, "slope_cm-1_per_GPa": -4.6, "kinetic_energy_and_motion": "Ta 53%, O 47%"}, {"frequency_cm-1": 343, "symmetry": "B", "allowed_in": "Raman and infrared", "gruneisen_parameter": 1.27, "slope_cm-1_per_GPa": 8.4, "kinetic_energy_and_motion": "O 94%"}, {"frequency_cm-1": 405, "symmetry": "B", "allowed_in": "Raman and infrared", "gruneisen_parameter": -0.16, "slope_cm-1_per_GPa": -1.3, "kinetic_energy_and_motion": "O 83%, Ta 17%; stretches Ta–O"}, {"frequency_cm-1": 416, "symmetry": "A", "allowed_in": "Raman and infrared", "gruneisen_parameter": 0.7, "slope_cm-1_per_GPa": 5.6, "kinetic_energy_and_motion": "O 89%"}, {"frequency_cm-1": 468, "symmetry": "A", "allowed_in": "Raman and infrared", "gruneisen_parameter": 1.01, "slope_cm-1_per_GPa": 9.2, "kinetic_energy_and_motion": "O 97%"}, {"frequency_cm-1": 514, "symmetry": "B", "allowed_in": "Raman and infrared", "gruneisen_parameter": 0.33, "slope_cm-1_per_GPa": 3.3, "kinetic_energy_and_motion": "O 97%; stretches Ta–O"}, {"frequency_cm-1": 543, "symmetry": "A", "allowed_in": "Raman and infrared", "gruneisen_parameter": 0.32, "slope_cm-1_per_GPa": 3.4, "kinetic_energy_and_motion": "O 98%; stretches Ta–O"}, {"frequency_cm-1": 559, "symmetry": "A", "allowed_in": "Raman and infrared", "gruneisen_parameter": 0.49, "slope_cm-1_per_GPa": 5.3, "kinetic_energy_and_motion": "O 97%; stretches Ta–O"}, {"frequency_cm-1": 580, "symmetry": "B", "allowed_in": "Raman and infrared", "gruneisen_parameter": 0.08, "slope_cm-1_per_GPa": 0.8, "kinetic_energy_and_motion": "O 95%; stretches Ta–O"}, {"frequency_cm-1": 701, "symmetry": "B", "allowed_in": "Raman and infrared", "gruneisen_parameter": 0.6, "slope_cm-1_per_GPa": 8.2, "kinetic_energy_and_motion": "O 99%; stretches Ta–O"}, {"frequency_cm-1": 726, "symmetry": "A", "allowed_in": "Raman and infrared", "gruneisen_parameter": 0.12, "slope_cm-1_per_GPa": 1.6, "kinetic_energy_and_motion": "O 99%; stretches Ta–O"}, {"frequency_cm-1": 754, "symmetry": "A", "allowed_in": "Raman and infrared", "gruneisen_parameter": 0.1, "slope_cm-1_per_GPa": 1.5, "kinetic_energy_and_motion": "O 97%; stretches Ta–O"}, {"frequency_cm-1": 779, "symmetry": "B", "allowed_in": "Raman and infrared", "gruneisen_parameter": -0.24, "slope_cm-1_per_GPa": -3.6, "kinetic_energy_and_motion": "O 99%; stretches Ta–O"}], "bulk_modulus_GPa": 51, "percent_change_of_axes_for_1_percent_of_volume": {"a": 0.68, "b": 0.5, "c": 0.2}}, "ground_state": {"method": "r²SCAN", "program": "dft", "energy_above_hull_meV_per_atom": 413, "magnetic_order": "none"}, "notes_on_the_results": {"notes": ["The lowest frequency is too near zero to tell whether the crystal would distort, since for such a vibration a real one under 60 cm⁻¹ can't be told from an imaginary one.", "Its harmonic spectrum, by frozen waves, has a mode of 147i cm⁻¹ at the zone-boundary point q = (1, 0, 0), so the crystal may distort at 0 K, and all of this is for the undistorted structure.", "The remaining notes are on the crystal's structure and ground state.", "The crystal lies 413 meV per atom above another structure of this formula, one built by analogy with a form of Nb₂O₅, in space group C2/c."]}, "run_times": {"this_property": ["r²SCAN relaxation in a fixed cell, 9 runs (7 atoms, 480 k-points): from 9 s (4 steps) to 15 s (5 steps) on 16 vCPUs, summing to 1.8 min.", "r²SCAN DFPT Γ-point phonons with their ground state, 3 runs (7 atoms, 128 k-points): 11 to 12 s each on 16 vCPUs (AMD EPYC), summing to 34 s.", "Together these used 37 vCPU-minutes."]}}